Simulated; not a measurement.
{"formula": "Y6P2NS3", "space_group": "C2/m", "property": "optical response and colour of a metal", "method": {"name": "r²SCAN", "program": "dft", "known_error": "In our tests on 21 metals, its reflectance near 633 nm missed the measured one by 4 percentage points in the median, but by 19 to 28 in copper, TiN and AuAl₂, and in an earlier test by 38 in VN."}, "notes": ["The spectrum is that of independent particles, without local fields or spin–orbit coupling. The free electrons' damping isn't calculated, but taken as 0.1 eV. The transitions between bands are smeared by 0.1 eV, and their lifetimes, which would smooth peaks and dips, are left out.", "A reflectance is a flat surface's at normal incidence, and the colour is that of its mirror reflection in daylight. They and ε are means over polarisations. The film is free-standing and has that mean ε, and the sunlight is AM1.5G. The sphere is far smaller than the wavelength, and a value for a range is a mean over photon energy. The dip is the lowest clear local minimum from 390 to 750 nm, and its place is only rough.", "The lowest plasmon is taken as the first energy at which ε₁ rises through zero with an ε₂ under 2, or under 5 if that zero is sharp. The strongest peak of energy loss can lie far higher."], "values": {"unscreened_plasma_energy_of_free_electrons_eV": 3.46, "least_unscreened_plasma_energy_over_polarisations_eV": 3.24, "polarisation_of_plasmon_and_onset": "in the direction in which the crystal conducts best", "lowest_plasmon_eV": 1.99, "interband_onset_eV": null, "width_of_clear_window_above_plasmon_eV": 0.0, "reflectance_percent": {"450 nm": 21, "550 nm": 8, "633 nm": 21, "650 nm": 30}, "permittivity_at_633_nm": {"ε1": 0.11, "ε2": 1.8}, "dip_in_reflectance": {"wavelength_nm": 570, "reflectance_percent": 8}, "interband_ε2": {"0.5 eV": 56, "0.75 eV": 18, "1 eV": 10, "1.25 eV": 6.3, "1.5 eV": 3.5, "2 eV": 1.6, "3 eV": 3.8, "5 eV": 6.6}, "colour_CIELAB": {"L*": 40, "a*": 20, "b*": -20, "C*": 29}, "sunlight_absorbed_by_an_opaque_piece_percent": 52, "daylight_through_a_10_nm_film_percent": 84, "width_of_hyperbolic_range_eV": 0.0, "absorption_of_a_small_sphere_in_water_um2_per_um3": {"400 to 700 nm": 14, "700 to 1350 nm": 25}, "mean_interband_ε2_from_800_to_2500_nm": 14}, "structure": {"cell": {"a": 16.998, "b": 3.852, "c": 7.83, "beta": 103.95}, "sites": [["Y", "4i", 0.1497, 0, 0.0774], ["Y", "4i", 0.1666, 0, 0.579], ["Y", "4i", 0.4994, 0, 0.783], ["P", "4i", 0.3348, 0, 0.6698], ["N", "2a", 0, 0, 0], ["S", "2c", 0, 0, 0.5], ["S", "4i", 0.332, 0, 0.1646]], "relaxed_in": "r²SCAN", "starting_structure": "a calculated one from the Alexandria database"}, "ground_state": {"method": "r²SCAN", "program": "dft", "energy_above_hull_meV_per_atom": 55, "magnetic_order": "none"}, "notes_on_the_results": {"notes": ["The free electrons' plasma energy is 3.46 eV (3.7 along b, 3.4 at 46° from c and 3.2 at 32° from a). The plasmon is given for light polarised in the direction in which the crystal conducts best. With the transitions between bands, the lowest plasmon lies at 1.99 eV, where that polarisation's ε₁ rises through zero and ε₂, with the free electrons' part, is 1.3.", "For light polarised in the direction in which the crystal conducts best, the ε₂ of the transitions between bands is already over 1 at 0.3 eV, the lowest energy that is looked at, so no onset is given. It is over 1 at the plasmon, so no clear window, in which it would stay under 1, opens there.", "At 633 nm, by axis, ε is −0.30 + 1.4i along b, −0.19 + 1.2i at 46° from c and 0.83 + 2.8i at 32° from a. Depending on the polarisation, the reflectance runs from 18 to 24%, a contrast of 5 points by the unrounded values.", "Between 0.5 and 5 eV, a small sphere of it in water absorbs with its most prominent peak at 1.71 eV, where its cross-section for each volume is 78 μm² per μm³ and ε is −3.2 + 1.8i for the polarisation that absorbs most. The sphere's plasmon needs ε₁ near −3.5 and a small ε₂.", "From 7.13 eV to 7.87 eV, ε₁ is negative for one polarisation and positive for another, and that is the widest of several such stretches. But to count as hyperbolic it has to be larger in size than ε₂ in both, and no such range is 0.05 eV wide. Within that stretch it comes nearest at 7.68 eV, where ε is −0.58 + 7.0i along b and 0.60 + 7.2i at 35° from c."]}, "run_times": {"this_property": ["r²SCAN single point with independent-particle optics (12 atoms, 288 k-points, 144-point k-mesh for the optics, 153 bands, k·p interpolation between the k-points): 53 s on 16 vCPUs (AMD EPYC)."]}}